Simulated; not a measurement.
{"formula": "Cd2ZnO3", "space_group": "Imm2", "property": "relaxed structure and formation energy", "method": {"name": "r²SCAN", "program": "dft", "known_error": "On oxides and halides in our tests, it missed measured formation enthalpies by 0.07 eV per atom and volumes by 1% on average. Its competing phases and elements may have used one too. Put on one zero, their energies agreed within 0.13 meV per atom in nine of ten, but about one magnetic run in fifty ended in another state."}, "notes": ["A learned potential took the relaxation's first steps, and DFT finished it. No distortion of lower symmetry was looked for, except any that an order of spins or orbitals brings, so the crystal may be unstable against one.", "The hull is built from a list of measured and predicted phases of these elements, in the same method. Most of those were relaxed by a learned potential and then loosely by DFT, which in a few left the potential's cell as it was.", "A label such as O1 counts that element's sites, in the structure's order.", "The formation energy is relative to hcp Cd, hcp Zn and O₂ molecules.", "Our list of phases has no other structure of this formula, so none was compared.", "The gap of an oxide of Zn, Cd, In or tetravalent Sn in r²SCAN is often half the real one."], "caution": "Some of these results are doubtful; see the notes after them.", "structure": {"cell": {"a": 3.42, "b": 10.414, "c": 4.924}, "sites": [["Cd", "4d", 0, 0.3369, 0], ["Zn", "2a", 0, 0, 0.0044], ["O", "2b", 0, 0.5, 0.7157], ["O", "4d", 0, 0.1548, 0.7773]], "relaxed_in": "r²SCAN", "before_relaxation": {"source": "a calculated one from the Alexandria database", "space_group": "Imm2", "cell": {"a": 3.481, "b": 10.577, "c": 5.007}, "sites": [["Cd", "4d", 0, 0.3367, 0], ["Zn", "2a", 0, 0, 0.0036], ["O", "2b", 0, 0.5, 0.7157], ["O", "4d", 0, 0.1549, 0.7761]]}}, "values": {"formation_energy_eV_per_atom": -1.306, "energy_above_hull_meV_per_atom": 77, "cohesive_energy_eV_per_atom": 3.33, "band_gap_eV": 0.23, "gap_is_direct": true, "least_direct_gap_eV": 0.23, "density_g_per_cm3": 6.4, "volume_Å3_per_atom": 14.62, "magnetic_order": "none", "dimensions_of_bonding": 3, "is_polar": true, "nearest_neighbours_Å": {"Zn–O": 1.96, "Cd–O": 2.19}, "neighbours": {"Cd": "4 O (3 at 2.19 and 1 at 2.20 Å) [CdO₄ tetrahedron, angles 103 to 111°]", "Zn": "4 O (2 at 1.96 and 2 at 2.00 Å) [ZnO₄ tetrahedron, angles 107 to 117°]", "O1": "2 Zn at 2.00 Å and 2 Cd at 2.20 Å", "O2": "1 Zn at 1.96 Å and 3 Cd at 2.19 Å"}, "shortest_distances_of_other_pairs_Å": {"Cd–Cd": 3.4, "Zn–Zn": 3.42, "Cd–Zn": 3.43}, "lowest_mixture_of_other_formulas": [{"formula": "CdO", "space_group": "Fm-3m", "share_of_atoms": 0.667, "formation_energy_eV_per_atom": -1.257, "structure_is_from": "the Materials Project"}, {"formula": "ZnO", "space_group": "P6_3mc", "share_of_atoms": 0.333, "formation_energy_eV_per_atom": -1.636, "structure_is_from": "the Materials Project"}], "energy_above_that_mixture_meV_per_atom": 77}, "notes_on_the_results": {"notes": ["With a gap as narrow as this crystal's, r²SCAN can put the wrong valley lowest, as it does in Ge.", "Through its 4 O, Cd shares corners with 7 Cd (Cd–O–Cd 101 to 106°) and 5 Zn. Through its 4 O, Zn shares corners with 10 Cd and 2 Zn (Zn–O–Zn 117°).", "The relaxed crystal is itself among the listed phases, one from Alexandria.", "No moments survive from a start with parallel spins.", "The band gap is direct, at Γ."]}, "run_times": {"relaxation_and_ground_state": ["r²SCAN single point, 5 runs (6 atoms): from 5 s (135 k-points, light settings) to 13 s (480 k-points) on 4 vCPUs (AMD EPYC), summing to 46 s.", "r²SCAN relaxation (6 atoms, 192 k-points, 5 steps): 13 s on 4 vCPUs (AMD EPYC).", "r²SCAN single point with band energies, 2 runs (6 atoms, 243 k-points): 5 s (bands at 4 k-points) and 11 s (bands at 210 k-points) on 4 vCPUs (AMD EPYC).", "Together these used 5.0 vCPU-minutes."]}}